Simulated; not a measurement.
{"formula": "Sr5Nb4O15", "space_group": "P-3m1", "property": "Seebeck coefficient against doping and temperature", "of": {"carriers": "holes"}, "method": {"name": "Boltzmann equation at a constant relaxation time, on r²SCAN's bands with spin–orbit coupling", "program": "The DFT code and BoltzTraP2 26.3.1", "known_error": "In our only tests with gaps over 1 eV in r²SCAN, on three oxides and TiCoSb, whose gaps reach 2.2 eV, it fell short of all 14 measured coefficients, typically by a third. Our checks add no k-points between the lines that a note describes, so a value can occasionally be off by several times what they show, above all where many bands cross near an edge, as in a supercell."}, "notes": ["Each mass is that of one parabolic band with as many holes and the same conductivity or Seebeck coefficient.", "The values without an axis are for grains of all orientations side by side.", "While one sign of carrier conducts, the coefficient depends on how the relaxation time changes with energy, and not on its length. The second set of values has scattering in proportion to the density of states, which in doped crystals missed measurements by more, nearly always falling short, and sometimes had the wrong sign.", "Doping only moves the Fermi level in the static crystal's bands, which is crude at 10²¹ per cm³. Phonon drag and polarons are left out, and whether the crystal can be so doped or so heated isn't calculated.", "The remaining notes are on the crystal's structure and ground state.", "In a wide-gap oxide of Ti, V, Nb, Ta, Mo or W, the gap in r²SCAN is typically 0 to 15% below the measured edge of absorption, by our tests."], "caution": "Some of these results are doubtful; see the notes after them.", "structure": {"cell": {"a": 5.666, "c": 11.502}, "sites": [["Sr", "1a", 0, 0, 0], ["Sr", "2d", "1/3", "2/3", 0.2183], ["Sr", "2d", "1/3", "2/3", 0.5629], ["Nb", "2c", 0, 0, 0.321], ["Nb", "2d", "1/3", "2/3", 0.894], ["O", "3e", 0.5, 0, 0], ["O", "6i", 0.1656, 0.8344, 0.8062], ["O", "6i", 0.169, 0.831, 0.3917]], "relaxed_in": "r²SCAN", "starting_structure": "a guess, made by putting other elements into another crystal's structure, and relaxing or resizing it with learned potentials"}, "values": {"net_doping_per_cm3": [1e+18, 1e+19, 1e+20, 1e+21], "seebeck_coefficient_microvolt_per_K": {"300 K": [653, 457, 276, 148], "600 K": [787, 589, 393, 206], "900 K": [828, 629, 431, 235]}, "seebeck_coefficient_with_scattering_by_density_of_states_microvolt_per_K": {"300 K": [524, 327, 140, 50], "600 K": [676, 479, 286, 137], "900 K": [758, 560, 364, 186]}, "seebeck_coefficient_by_axis_microvolt_per_K": {"a": {"300 K": [656, 460, 280, 155], "600 K": [793, 595, 399, 212], "900 K": [831, 633, 435, 238]}, "c": {"300 K": [640, 443, 262, null], "600 K": [null, null, null, null], "900 K": [null, null, null, null]}}, "conductivity_over_relaxation_time_1e18_per_ohm_m_s": {"300 K": [0.0086, 0.085, 0.78, 6.1], "600 K": [0.0061, 0.061, 0.61, 5.7], "900 K": [0.0053, 0.053, 0.53, 5.1]}, "conductivity_over_relaxation_time_by_axis_1e18_per_ohm_m_s": {"a": {"300 K": [0.011, 0.1, 0.96, 7.7], "600 K": [0.0079, 0.079, 0.78, 7.4], "900 K": [0.007, 0.07, 0.69, 6.7]}, "c": {"300 K": [0.0046, 0.045, 0.41, null], "600 K": [null, null, null, null], "900 K": [null, null, null, null]}}, "fermi_level_below_the_valence_band_top_eV": {"300 K": [-0.12, -0.06, 0.0, 0.08], "600 K": [-0.33, -0.21, -0.09, 0.04], "900 K": [-0.56, -0.38, -0.2, -0.01]}, "conductivity_mass_in_electron_masses": {"300 K": [3.3, 3.3, 3.6, 4.6], "600 K": [4.6, 4.6, 4.6, 5.0], "900 K": [5.3, 5.3, 5.3, 5.6]}, "seebeck_mass_in_electron_masses": {"300 K": [3.4, 3.5, 3.9, 6.0], "600 K": [4.9, 4.9, 4.9, 5.1], "900 K": [4.4, 4.4, 4.4, 4.3]}, "highest_power_factor_over_relaxation_time_1e10_W_per_m_K2_s": {"300 K": 13, "600 K": 24, "900 K": 28}, "doping_at_that_power_factor_per_cm3": {"300 K": 1e+21, "600 K": 1e+21, "900 K": 1e+21}, "seebeck_coefficient_at_that_power_factor_microvolt_per_K": {"300 K": 148, "600 K": 206, "900 K": 235}, "gap_of_these_bands_eV": 3.13}, "ground_state": {"method": "r²SCAN", "program": "dft", "energy_above_hull_meV_per_atom": 15, "magnetic_order": "none"}, "notes_on_the_results": {"notes": ["The bands have a gap of 3.13 eV, against a gap of 3.14 eV without spin–orbit coupling.", "Within 0.3 eV of their top, the valence bands have maxima at A (one valley), at Γ (one valley, shared by 2 bands, 0.09 eV lower) and at Γ (one valley, 0.13 eV lower). Valleys with a barrier of under 15 meV between them count as one. Where two bands cross, the interpolation can make the crossing look like a valley.", "The sums count the calculated bands' states within 1.2 eV of the band edges, with BoltzTraP2's limit on the Fermi function's argument (fd._FD_XMAX) set to 60. For the second set, our script finds the mean squared velocity at each energy in bins of 0.005 meV, on up to eight randomly shifted k-meshes.", "BoltzTraP2 interpolated the bands from 116 k-points that symmetry leaves distinct, and misses further points near the edges by about 4 meV. The crystal's lattice planes lie up to 11.5 Å apart, so each k-point near a band edge was put on a line of 16 across the zone, at right angles to those planes. As a check, the sums were repeated with lines of half as many, and with a Fourier series that is smoother from one line to the next, each time with other random shifts. That changes the given tables of Seebeck coefficients and conductivities by 4% or less, with a coefficient's size taken as at least 86 μV/K and at most 500. Any that it changes by over 5%, or doesn't give, is null, as is an axis's coefficient wherever its conductivity is. So is any mass or power factor that rests on one, or itself changes by over 10%, or whose best doping isn't settled.", "The highest power factor is sought among the dopings of 10¹⁷ to 10²¹ per cm³ that give the coefficient the carriers' own sign, and leave the Fermi level within 0.5 eV of the gap. At 300, 600 and 900 K it is still rising at one of those limits.", "The remaining notes are on the crystal's structure and ground state.", "The crystal lies 15 meV per atom above another structure of this formula, a measured one (COD 8101224) in space group P-3c1."]}, "run_times": {"this_property": ["r²SCAN+SOC single point with band energies, 2 runs (24 atoms, 36 k-points): 22 s (bands at 28 k-points) and 24 s (bands at 38 k-points) on 16 vCPUs (AMD EPYC).", "r²SCAN+SOC single point with band energies (24 atoms, 36 k-points, bands at 84 k-points): 2.1 min on 16 vCPUs (Intel Xeon).", "BoltzTraP2, band interpolation and Boltzmann transport, 3 runs (24 atoms, 20 bands): from 33 s (60 irreducible k-points) to 47 s (116 irreducible k-points) on 4 vCPUs (AMD EPYC), summing to 2.0 min.", "BoltzTraP2, band interpolation and search for valleys (24 atoms, 20 bands, 38 irreducible k-points): 2 s on 4 vCPUs (Intel Xeon).", "Together these used 54 vCPU-minutes."]}}